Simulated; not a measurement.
{"formula": "Sc3Pt2Zn", "space_group": "P-3m1", "property": "optical response and colour of a metal", "method": {"name": "r²SCAN", "program": "dft", "known_error": "In our tests on 21 metals, its reflectance near 633 nm missed the measured one by 4 percentage points in the median, but by 19 to 28 in copper, TiN and AuAl₂, and in an earlier test by 38 in VN."}, "notes": ["The spectrum is that of independent particles, without local fields or spin–orbit coupling. The free electrons' damping isn't calculated, but taken as 0.1 eV. The transitions between bands are smeared by 0.1 eV, and their lifetimes, which would smooth peaks and dips, are left out.", "A reflectance is a flat surface's at normal incidence, and the colour is that of its mirror reflection in daylight. They and ε are means over polarisations. The film is free-standing and has that mean ε, and the sunlight is AM1.5G. The sphere is far smaller than the wavelength, and a value for a range is a mean over photon energy. The dip is the lowest clear local minimum from 390 to 750 nm, and its place is only rough.", "The lowest plasmon is taken as the first energy at which ε₁ rises through zero with an ε₂ under 2, or under 5 if that zero is sharp. The strongest peak of energy loss can lie far higher. Over 8 eV ε₁ often grazes zero, so the plasmon can be many eV wide, and another zero could have counted. Its energy hasn't been tested against measurement."], "caution": "The crystal's structure or ground state is in some doubt; see the notes after the results.", "structure": {"cell": {"a": 4.654, "c": 11.439}, "sites": [["Sc", "2c", 0, 0, 0.2466], ["Sc", "2d", "1/3", "2/3", 0.0795], ["Sc", "2d", "1/3", "2/3", 0.5823], ["Pt", "1a", 0, 0, 0], ["Pt", "1b", 0, 0, 0.5], ["Pt", "2d", "1/3", "2/3", 0.8239], ["Zn", "2d", "1/3", "2/3", 0.3319]], "relaxed_in": "r²SCAN", "starting_structure": "a calculated one from the Alexandria database"}, "values": {"unscreened_plasma_energy_of_free_electrons_eV": 4.12, "least_unscreened_plasma_energy_over_polarisations_eV": 3.82, "polarisation_of_plasmon_and_onset": "across c", "lowest_plasmon_eV": 12.81, "interband_onset_eV": null, "reflectance_percent": {"450 nm": 25, "550 nm": 36, "633 nm": 53, "650 nm": 56}, "permittivity_at_633_nm": {"ε1": -4.1, "ε2": 6.4}, "dip_in_reflectance": {"wavelength_nm": 440, "reflectance_percent": 24}, "interband_ε2": {"0.5 eV": 114, "0.75 eV": 50, "1 eV": 23, "1.25 eV": 13, "1.5 eV": 9.1, "2 eV": 6.1, "3 eV": 5.3, "5 eV": 13}, "plasmonic_quality_−ε1/ε2_at_633_nm": 0.63, "colour_CIELAB": {"L*": 68, "a*": 10, "b*": 19, "C*": 21}, "sunlight_absorbed_by_an_opaque_piece_percent": 40, "daylight_through_a_10_nm_film_percent": 56, "width_of_hyperbolic_range_eV": 0.0, "absorption_of_a_small_sphere_in_water_um2_per_um3": {"400 to 700 nm": 27, "700 to 1350 nm": 6.5}, "mean_interband_ε2_from_800_to_2500_nm": 34}, "ground_state": {"method": "r²SCAN", "program": "dft", "energy_above_hull_meV_per_atom": 8, "magnetic_order": "none"}, "notes_on_the_results": {"notes": ["The free electrons' plasma energy is 4.12 eV (4.3 across c and 3.8 along c). The plasmon is given for light polarised across c, where the crystal conducts best. That polarisation's ε₁ first rises through zero at 2.35 eV, but with an ε₂ of 5.3 that is too damped to count as a plasmon. The lowest zero that is sharp, or has little loss, is the plasmon at 12.81 eV.", "Up to 8 eV, the mean ε₂ of the transitions between bands has a local peak of 15 at 4.7 eV. For light polarised across c, the ε₂ of the transitions between bands is already over 1 at 0.3 eV, the lowest energy that is looked at, so no onset is given. A clear window, in which it stays under 1 just above the plasmon, is looked for only where the plasmon lies under 5 eV.", "At 633 nm, depending on the polarisation, it reflects 54% across c and 52% along c, a contrast of 2 points.", "Between 0.5 and 5 eV, a small sphere of it in water absorbs with its most prominent peak at 2.12 eV, where its cross-section for each volume is 37 μm² per μm³ and ε is −2.2 + 5.6i. The sphere's plasmon needs ε₁ near −3.5 and a small ε₂.", "The remaining notes are on the crystal's structure and ground state.", "The crystal lies 8 meV per atom above another structure of this formula, one built by analogy with a form of Sc₃PdPt₂, in space group P-3m1 too but with its atoms arranged differently."]}, "run_times": {"this_property": ["r²SCAN single point with independent-particle optics (12 atoms, 400 k-points, 196 bands, k·p interpolation between the k-points): 2.8 min on 4 vCPUs (Intel Xeon)."]}}